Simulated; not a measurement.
{"formula": "BaNiF4", "space_group": "Cmc2_1", "property": "barrier to an ion's migration", "of": {"ion": "Ba", "charge": 2, "mechanism": "vacancy", "path": "the easiest"}, "method": {"name": "r²SCAN+U (U = 2.4 eV on Ni) in a supercell, on paths from nudged elastic bands in the learned potential PET-OMat", "program": "The DFT code, with UPET 0.3.1 and ASE 3.30 for the paths", "known_error": ""}, "notes": ["The barrier is the least energy, above the lowest form of one isolated vacancy, at which the hops that were found join into an endless path. The energy to make the vacancy, its binding to other defects, and zero-point motion are left out.", "The supercell has 48 atoms and repeats every 9.5 Å, with the crystal's lattice held. The vacancy is made by removing Ba²⁺, against a uniform background charge, so no polaron goes with it.", "The potential's own figures come from structures that the learned potential PET-OMat relaxed and DFT didn't. The potential was trained on PBE, and has no notion of charge.", "The search follows a limited number of forms and hops, and can miss a lower path.", "Fixed settings of the search for hops, unless a run says otherwise: BFGS relaxes the defect's forms to 0.015 eV/Å or for 150 steps, whichever comes first. Each hop is first relaxed halfway along, in up to 5 of the roomiest ways past the atoms in between. Only hops that may bear on a barrier, and a few more, get a band, by one of those ways. Another way gets one only if its middle lies below that band's top, so a lower way can be missed. A band starts with 5 to 9 images between its ends, and has springs of 1 eV/Å² and the improved tangent. FIRE moves it to 0.3 eV/Å or for 25 steps, and then, with its top image climbing and looser limits for the others, to 0.04 eV/Å or for 80 steps. A band that passes a resting place is split there. A top image that hasn't settled is then moved on its own, by BFGS. A hop is given up if its ends relax to other places, if over 0.12 eV/Å is left on its top image, or if an atom jumps over 2.2 Å between images. In a larger cell BFGS relaxes each form and saddle to 0.01 eV/Å or for 110 steps, with a saddle kept from moving along its unstable mode, or along its band if none is found. It counts as lost there if its fastest atom's distance to one of its 4 nearest neighbours changes by over 0.3 Å. Any band still running 120 minutes into the search is stopped, and so is any relaxation at 180 minutes.", "Fixed settings of the denser bands in PET-OMat: up to 12 hops that still have no saddle, and may decide the easiest path or the barrier that was asked for, get such bands from two starts, and keep the lower. Those have 7 to 35 images between their ends, whatever number the run has set, and springs of 5 eV/Å². FIRE moves them whole for up to 250 steps, and only then do their top images climb, by BFGS. They are given up 220 minutes into the search, and in this potential the search's other two limits on time are 180 minutes longer than usual.", "Fixed settings of DFT's correction of a hop: it takes up to 10 quasi-Newton steps, which start from the potential's force constants and move no atom over 0.2 Å. They end once the next is predicted to change the energy by under 0.02 eV, or 0.06 after the last that is allowed, and that change is added. A saddle whose first forces reach 0.15 eV/Å (rms) is also tested by a step off it, if any step is left.", "The remaining notes are on the crystal's structure and ground state.", "In our tests on five chlorides and bromides, the gap in r²SCAN with a U was up to 1.5 eV too narrow. We have tested no fluoride, whose gap may be several eV too narrow.", "r²SCAN+U can choose the wrong magnetic order, or give one to a crystal that really has none."], "caution": "Some of these results are doubtful; see the notes after them.", "values": {"barrier_eV": 1.65, "path_crosses_the_crystal": "along a", "hops_calculated_in_DFT": [{"between": "two Ba sites", "length_Å": 4.17, "direction": "along a", "saddle_above_the_lowest_form_eV": 1.65}, {"between": "two Ba sites", "length_Å": 4.68, "saddle_above_the_lowest_form_eV": 2.16}], "neighbours_of_the_moving_ion": {"at_the_limiting_saddle": "5 F at 2.38 to 2.68 Å, 3 more F at 2.84 to 3.32 Å and 4 Ni at 3.40 to 3.96 Å", "nearest_other_atom_there": "F at 3.44 Å", "nearest_F_when_it_is_on_its_lattice_site": "9 at 2.62 to 3.02 Å"}, "by_the_learned_potential_alone": {"barrier_without_size_correction_eV": 1.66, "energies_along_the_limiting_hop_without_size_correction_eV": [0.02, 0.31, 0.83, 1.43, 1.54, 1.66, 1.05, 0.27, 0.02], "limiting_hop_bows_by_Å": 0.9}}, "structure": {"cell": {"a": 4.171, "b": 14.468, "c": 5.801}, "sites": [["Ba", "4a", 0, 0.1453, 0], ["Ni", "4a", 0, 0.4117, 0.0376], ["F", "4a", 0, 0.0803, 0.542], ["F", "4a", 0, 0.3014, 0.2375], ["F", "4a", 0, 0.3318, 0.7663], ["F", "4a", 0, 0.4739, 0.3517]], "relaxed_in": "r²SCAN+U (U = 2.4 eV on Ni)", "starting_structure": "a measured one from the Crystallography Open Database"}, "ground_state": {"method": "r²SCAN+U", "program": "dft", "energy_above_hull_meV_per_atom": 2, "magnetic_order": "antiferromagnetic"}, "notes_on_the_results": {"notes": ["The barrier isn't corrected for the strain between the defect and its periodic copies, which is often worth 0.1 eV. The potential's correction, from a cell of 288 atoms (16.1 Å), wasn't applied, since not every form and saddle could be followed into that cell. By a sum over point charges, the charge's interaction with its copies makes the barrier too high by about 0.9 eV divided by the static permittivity, which wasn't calculated.", "The supercell's net moment is 0.0 μB with the vacancy at rest, and 0.0 at the saddle. Each was started from one pattern of spins, and other states of the spins or orbitals, which weren't searched, could shift the barrier.", "On the potential's vacancy and saddle, r²SCAN+U found forces of 1.07 eV/Å (rms). Relaxing them in r²SCAN+U moved atoms by up to 0.24 Å. That took 3 steps for the vacancy and 3 steps for the saddle.", "Of 4 candidate hops, the potential has a finished band for each. With no correction for the cell's size, it has the limiting hop's top at 1.66 eV. The lowest hops that this calculation left to the potential are one of 5.11 Å in the bc plane, with its top at 3.16 eV; one of 5.80 Å along c, at 3.44 eV.", "By the potential alone, on structures that it relaxed and with its size corrections, joining hops into one network in the ac plane takes 0.23 eV more than its own easiest path. The network's highest saddle has no such correction, and can be 0.2 eV off, or more if it was lost in the larger cell by sliding towards a lower way.", "Joining hops into one network in all three directions takes 3.56 eV, by a calculation that rests partly on structures which only the potential relaxed.", "To the potential this lattice is squeezed, with a mean pressure of 3.1 GPa, which can shift its own values. PET-OMat learned the oxides and fluorides of Ni with a Hubbard U. PET-OMat takes no spins as input, and learned mostly from parallel ones.", "In the supercell the potential has 1.66 eV for the saddle that limits its own easiest path, and on the same structures, with no atom moved, a second potential, MACE-MPA-0, has 1.65 eV."]}, "run_times": {"this_property": ["The learned potential PET-OMat, relaxations and nudged elastic bands for a vacancy's hops, then single points of the smaller cell in MACE-MPA-0 (47 atoms, at least 4 paths, minima and saddles relaxed again with 287 atoms): 10 min on 16 vCPUs (AMD EPYC).", "The learned potential PET-OMat, finite-difference Hessian to precondition DFT's steps, 3 runs (47 atoms): 30 to 33 s each on 4 vCPUs (AMD EPYC), summing to 94 s.", "r²SCAN+U single point, 14 runs (47 atoms, 1 k-point, spin-polarised, charged cell): 23 to 31 s each on 4 vCPUs (AMD EPYC), summing to 6.5 min.", "Together these used 3.3 vCPU-hours."]}}